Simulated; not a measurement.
{"formula": "FeTi6S12", "space_group": "C2/m", "property": "relaxed structure and formation energy", "method": {"name": "r²SCAN", "program": "dft", "known_error": "On magnetic metals in our tests, it missed measured formation enthalpies by 0.08 eV per atom and volumes by 2% on average. Its competing phases and elements may have used any of our builds. Put on one zero, their energies agreed within 0.13 meV per atom in nine of ten, but about one magnetic run in fifty ended in another state."}, "notes": ["A learned potential took the relaxation's first steps, and DFT finished it. No distortion of lower symmetry was looked for, except any that an order of spins or orbitals brings, so the crystal may be unstable against one.", "The hull is built from a list of measured and predicted phases of these elements, in the same method. Most of those were relaxed by a learned potential and then loosely by DFT, which in a few left the potential's cell as it was.", "In our tests the cohesive energies of 22 transition metals missed by 0.4 eV per atom on average, and a compound carries its elements' errors in proportion.", "The states at the Fermi level are averaged over about 0.1 eV.", "A label such as Ti1 counts that element's sites, in the structure's order.", "Our list of phases has no other structure of this formula, so none was compared.", "Without a U, r²SCAN can turn an insulating sulfide or selenide with moments into a metal, as r²SCAN did GaV₄S₈ in our tests, though most such metals had no gap in HSE06 either.", "r²SCAN can give a metal moments that are too large, or that the real one lacks, and can choose the wrong order."], "values": {"formation_energy_eV_per_atom": -1.448, "energy_above_hull_meV_per_atom": 0, "cohesive_energy_eV_per_atom": 5.04, "band_gap_eV": 0.0, "states_at_fermi_level_per_eV_per_atom": 0.27, "unenhanced_sommerfeld_coefficient_mJ_per_K2_per_mol_of_atoms": 0.63, "density_g_per_cm3": 3.43, "volume_Å3_per_atom": 18.55, "magnetic_order": "ferromagnetic", "kind_of_order_is_decided_in_this_method": true, "net_moment_μB_per_formula_unit": 2.42, "dimensions_of_bonding": 3, "is_polar": false, "nearest_neighbours_Å": {"Ti–S": 2.4, "Fe–S": 2.46}, "neighbours": {"Fe": "6 S at 2.46 Å and 2 Ti at 2.91 Å [FeS₆ octahedron]", "Ti1": "6 S at 2.41 to 2.47 Å and 1 Fe at 2.91 Å [TiS₆ octahedron]", "Ti2": "6 S at 2.40 to 2.48 Å [TiS₆ octahedron]", "S1 and S3": "3 Ti at 2.44 to 2.48 Å and 1 Fe at 2.46 Å", "S2 and S4": "3 Ti at 2.40 to 2.42 Å"}, "shortest_distances_of_other_pairs_Å": {"Ti–Ti": 3.36}, "lowest_mixture_of_other_formulas": [{"formula": "FeTi4S8", "space_group": "C2/m", "share_of_atoms": 0.684, "formation_energy_eV_per_atom": -1.423, "structure_is_from": "the Materials Project"}, {"formula": "TiS2", "space_group": "P-3m1", "share_of_atoms": 0.316, "formation_energy_eV_per_atom": -1.498, "structure_is_from": "the Materials Project"}], "energy_above_that_mixture_meV_per_atom": -1}, "structure": {"cell": {"a": 12.972, "b": 10.263, "c": 5.939, "beta": 116.95}, "sites": [["Fe", "2a", 0, 0, 0], ["Ti", "4i", 0.2515, 0, 0.252], ["Ti", "8j", 0.2495, 0.3329, 0.2561], ["S", "4i", 0.1243, 0, 0.4584], ["S", "4i", 0.369, 0, 0.0323], ["S", "8j", 0.1259, 0.1684, 0.9607], ["S", "8j", 0.1279, 0.3336, 0.4621]], "relaxed_in": "r²SCAN", "before_relaxation": {"source": "a guess, made by putting other elements into another crystal's structure, and relaxing or resizing it with learned potentials", "space_group": "C2/m", "cell": {"a": 13.073, "b": 10.218, "c": 5.911, "beta": 116.62}, "sites": [["Fe", "2a", 0, 0, 0], ["Ti", "4i", 0.2506, 0, 0.2472], ["Ti", "8j", 0.2498, 0.3331, 0.2578], ["S", "4i", 0.1247, 0, 0.4598], ["S", "4i", 0.3685, 0, 0.031], ["S", "8j", 0.127, 0.1687, 0.9602], ["S", "8j", 0.1285, 0.3339, 0.463]]}}, "notes_on_the_results": {"notes": ["Through its 6 S, Fe shares faces with 2 Ti, and corners with 12 Ti. Through its 6 S, Ti1 shares a face with 1 Fe, and edges with 6 Ti. Through its 6 S, Ti2 shares edges with 6 Ti, and corners with 3 Fe.", "The formation energy is relative to ferromagnetic bcc Fe, ω-Ti (lower in r²SCAN than its usual form) and orthorhombic S₈.", "The relaxed crystal is itself among the listed phases, one built by analogy with a form of AgTi₆S₁₂."]}, "run_times": {"relaxation_and_ground_state": ["The learned potential PET-OMat, first guess at the structure, which DFT may not use (19 atoms): 9 s on 4 vCPUs (AMD EPYC).", "r²SCAN single point (19 atoms, 32 k-points, spin-polarised): 33 s on 4 vCPUs (AMD EPYC).", "r²SCAN single point, 15 runs: from 10 s (19 atoms, 147 k-points, light settings) to 7.3 min (76 atoms, 176 k-points, spin-polarised) on 16 vCPUs (AMD EPYC), summing to 20 min.", "r²SCAN relaxation, 3 runs (spin-polarised): from 36 s (19 atoms, 147 k-points, 6 steps) to 3.1 min (38 atoms, 80 k-points, 6 steps) on 16 vCPUs (AMD EPYC), summing to 5.5 min.", "r²SCAN single point with band energies, 2 runs (19 atoms, 704 k-points, spin-polarised): 93 s (bands at 21 k-points) and 2.4 min (bands at 187 k-points) on 16 vCPUs (AMD EPYC).", "Together these used 7.9 vCPU-hours."]}}